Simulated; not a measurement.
{"material": "amorphous Ca₄₀Si₃₈Al₂₂ oxynitride with 33% N", "nominal_atomic_percent": {"Al": 9.65, "Ca": 17.55, "N": 18.52, "O": 37.6, "Si": 16.67}, "how_its_cells_were_made": "The learned potential PET-MAD-S 1.6 cooled 6 melts of about 99 atoms (starting temperature 3700 to 4300 K) at 81 to 95 K/ps, with its pressure corrected to DFT's, to 45% of their starting temperature, and then to 300 K in a few ps. VASP, in r²SCAN+rVV10 without spin, then relaxed each glass's atoms and volume at 0 K. Springs kept the hot anions from pairing. So fast a quench leaves more disorder than a real glass has, and the composition may really crystallise or unmix.", "cells": 6, "density": {"method": "The volume that VASP's r²SCAN+rVV10 gave after the learned potential's quench.", "known_error": "It was 4% from the measured density (root mean square) in 45 oxide glasses and dense films.", "g_per_cm3": 2.91}, "thermal_conductivity": {"method": "Calculated by the harmonic theory of Allen and Feldman, in r²SCAN+rVV10 without spin, by our plane-wave PAW DFT code. That relaxed each cell's atoms again at its volume, to 0.003 eV/Å, and found its force constants by perturbation theory, at 500 eV and Γ. They were interpolated to 4×4×4 wavevectors, with the long-ranged forces of the Born charges. A mode's diffusivity sums its couplings to the others by the heat flux, and we gave that sum's delta function a Gaussian's standard deviation of 1.3 to 1.4 meV, which is four spacings of the lower half of the modes. The modes have Bose–Einstein statistics, and the structure is frozen at every temperature. Anharmonicity, the long free paths of sound waves, any electrons' heat and a film's interfaces are left out.", "known_error": "It usually reads low, and it failed its check on films. For about 55 bulk oxide glasses at room temperature, it gave a median 0.8 of the measured value, and 0.65 to 1.1 for eight in ten. About a quarter of those were measured as diffusivities, which we multiplied by our own heat capacities. For 19 oxide and nitride films the median was 0.8 too, but that range was 0.5 to 1.6, and it predicted the changes between one laboratory's films no better than assuming none. In–Zn and In–Ga–Zn oxides read 0.45 to 0.75, and no oxide of Hf or Zr could be checked. Other temperatures are nearly unchecked, and the cold values can be much lower still, as Si₃N₄'s was at 100 K.", "numerical_tests": "In tests on three to fourteen oxide cells each, other k-points, a higher cutoff or HSE06 moved the value at 300 K by under 2%. Twice the atoms moved Al₂O₃'s by 2%, and SiO₂'s by −1 ± 8%. VASP's force constants, with our own sum, agreed within 3% in two cells.", "cautions": ["Some of these results are doubtful; see the notes after them."], "at_300_k_w_per_m_k": 0.933, "its_standard_error_over_the_cells": 0.02, "by_cell_at_300_k_w_per_m_k": {"1": 0.962, "2": 0.941, "3": 0.869, "4": 1.04, "5": 0.903, "6": 0.889}, "thermal_diffusivity_at_300_k_mm2_per_s": 0.44, "by_temperature_w_per_m_k": {"100 K": 0.465, "150 K": 0.656, "200 K": 0.784, "250 K": 0.871, "300 K": 0.933, "400 K": 1.01, "500 K": 1.06, "600 K": 1.09}, "notes_on_the_results": {"cautions": ["In cell 4, some interpolated modes away from Γ are imaginary, and are left out.", "In cell 4, halving or doubling the Gaussian changes the value at 100 K by 12%."]}}, "minimum_thermal_conductivity": {"method": "Cahill and Pohl's formula, for comparison, with the speeds of sound from Voigt's averages of VASP's r²SCAN+rVV10 elastic constants. For those a learned potential proposed how the ions follow a strain.", "known_error": "For about 75 oxides and nitrides, the value at 300 K was a median 1.0 times the measured one, and 0.7 to 1.6 for eight in ten. Such cells' Young's moduli average about a fifth under the measured ones, so the speeds are probably a tenth low.", "longitudinal_and_transverse_speeds_km_per_s": [6.93, 3.77], "at_300_k_w_per_m_k": 1.2, "at_high_temperature_w_per_m_k": 1.5}, "thermodynamics": {"method": "Our harmonic sums over the same r²SCAN+rVV10 modes of our DFT code, at constant volume.", "known_error": "They weren't checked against measurements. They leave out anharmonicity, expansion, the glass transition and the configurational entropy.", "heat_capacity_j_per_g_k": {"100 K": 0.262, "150 K": 0.419, "200 K": 0.546, "250 K": 0.647, "300 K": 0.727, "400 K": 0.84, "500 K": 0.911, "600 K": 0.957}, "vibrational_entropy_at_300_k_j_per_k_and_mole_of_atoms": 15.7, "zero_point_energy_mev_per_atom": 86.7}, "vibrations": {"method": "Our sums over the same harmonic r²SCAN+rVV10 modes and Allen–Feldman diffusivities of our DFT code, with the cells pooled. A participation ratio is 1 where all atoms share a mode's energy equally.", "known_error": "They weren't checked against measurements. In four cells of various glasses, VASP's wavenumbers agreed within about 5 cm⁻¹ (root mean square). So small a cell describes the lowest band poorly, and overstates a localised mode's participation ratio.", "columns": ["per cent of the modes", "their mean diffusivity in mm²/s", "per cent of the conductivity at 300 K", "their mean participation ratio at Γ", "per cent of the infrared intensity at Γ, by the Born charges of every cell"], "by_wavenumber_per_cm": {"0 to 100": [4.6, 0.961, 14.7, 0.27, 0.9], "100 to 200": [15.1, 0.612, 30.0, 0.35, 3.6], "200 to 300": [16.2, 0.494, 24.1, 0.42, 7.4], "300 to 400": [13.9, 0.382, 14.4, 0.45, 8.1], "400 to 500": [11.9, 0.296, 8.2, 0.4, 9.7], "500 to 600": [8.4, 0.219, 3.7, 0.33, 6.6], "600 to 700": [6.3, 0.153, 1.6, 0.22, 7.1], "700 to 800": [6.5, 0.131, 1.1, 0.16, 13.9], "800 to 900": [6.1, 0.137, 0.8, 0.14, 16.4], "900 to 1000": [6.7, 0.191, 1.0, 0.15, 16.0], "1000 to 1100": [3.6, 0.181, 0.4, 0.08, 7.9], "1100 to 1200": [0.8, 0.079, 0.0, 0.03, 1.9], "1200 to 1300": [0.1, 0.061, 0.0, 0.02, 0.4]}}, "dielectric_response": {"method": "Perturbation theory in r²SCAN+rVV10 by our DFT code, on a shifted 2×2×2 mesh, with the ions' part from the harmonic modes at Γ. One soft mode can dominate that part in a cell, so these are medians over every cell.", "known_error": "These weren't themselves checked against measurements. In 356 oxide cells both constants were a median 2% above those of a method in VASP, whose static constant erred by about 25% against measured oxides. That one was 1.6 to 1.8 times too high for five of nine films with much La or Zr, and only 0.4 to 0.6 of the four highest measured constants, those of Nb₂O₅, SrTa₂O₆, LaLuO₃ and a bismuth borate.", "electronic_dielectric_constant": 3.19, "static_dielectric_constant": 10.1, "mean_born_charges_e": {"Al": 2.58, "Ca": 2.37, "N": -2.25, "O": -1.95, "Si": 2.92}}, "run_times": ["r²SCAN+rVV10 relaxation, perturbation theory with a field and Allen–Feldman sums in our DFT code, 6 runs (98 to 103 atoms): 279 to 444 s each on 16 vCPUs (AMD EPYC)."]}